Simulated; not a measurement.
{"material": "amorphous Si₇₁H₂₄B₅ at 1.995 g/cm³", "nominal_atomic_percent": {"B": 5.0, "H": 24.0, "Si": 71.0}, "how_its_cells_were_made": "Learned potentials (NEPs) cooled 6 melts of about 119 atoms (starting temperature 2100 to 2500 K) at 4.6 to 80 K/ps, at the stated density. Of several coolings of each, the amorphous one of lowest energy was annealed by the learned potential PET-MAD. The amorphous ones were 6 from NEP89. VASP, in r²SCAN+rVV10 without spin, then relaxed each glass's atoms at 0 K. Springs hindered gas molecules from forming while it was hot. The density is an input. So fast a quench leaves far more dangling bonds than a real film has, and the composition may really crystallise or unmix.", "caution": "Some of these results are doubtful; see the notes after them.", "cell": "Number 1 of 6. One cell's values scatter about the glass's.", "atoms_in_the_cell": {"B": 6, "H": 28, "Si": 84}, "structure": {"method": "A learned potential's quench, last relaxed in r²SCAN+rVV10 by our DFT code.", "cubic_cell_side_angstrom": 12.685, "positions_angstrom": {"B": [[12.3, 10.38, 9.12], [0.31, 8.02, 3.39], [1.41, 12.68, 7.5], [10.41, 7.11, 9.5], [0.11, 4.0, 3.45], [3.03, 7.62, 0.17]], "H": [[1.78, 10.09, 0.52], [1.45, 0.21, 11.0], [0.77, 11.84, 6.93], [6.6, 0.46, 9.97], [8.84, 12.31, 6.04], [0.03, 7.59, 2.29], [0.21, 6.94, 4.21], [2.49, 0.31, 3.33], [2.75, 8.25, 11.87], [10.74, 6.52, 3.82], [12.51, 12.23, 0.29], [10.06, 7.64, 8.48], [9.61, 6.81, 10.33], [11.63, 4.31, 3.68], [12.14, 8.67, 3.94], [12.56, 11.13, 10.06], [3.51, 0.24, 9.46], [2.13, 7.26, 0.89], [9.94, 8.55, 2.68], [0.06, 8.33, 7.0], [2.24, 10.16, 10.98], [0.59, 10.14, 8.45], [1.69, 10.48, 5.85], [10.59, 6.79, 1.72], [12.55, 8.46, 11.4], [10.62, 11.21, 4.89], [0.84, 0.41, 8.49], [12.29, 10.91, 2.29]], "Si": [[7.84, 12.53, 0.57], [8.82, 9.2, 1.94], [12.54, 3.19, 1.66], [9.92, 5.67, 4.73], [8.08, 0.59, 10.01], [2.24, 8.71, 3.38], [11.15, 4.57, 6.37], [11.55, 4.5, 12.57], [2.15, 1.5, 11.28], [7.35, 0.52, 2.79], [8.88, 11.13, 9.54], [5.28, 11.86, 7.45], [10.43, 2.9, 11.28], [0.74, 5.29, 6.52], [9.75, 11.12, 6.11], [4.52, 1.26, 11.26], [6.12, 6.09, 2.15], [5.6, 5.15, 6.68], [6.48, 7.32, 4.14], [6.43, 8.06, 11.56], [4.98, 7.34, 0.51], [8.88, 1.94, 8.29], [10.74, 4.93, 8.59], [10.99, 1.08, 7.84], [7.16, 9.48, 3.56], [5.2, 2.7, 0.26], [8.06, 4.94, 1.44], [8.64, 4.06, 3.56], [4.57, 6.79, 5.4], [4.4, 11.34, 1.41], [5.4, 1.49, 7.39], [4.55, 11.86, 5.18], [4.82, 3.08, 4.05], [2.96, 8.06, 8.57], [8.63, 1.63, 12.02], [5.47, 10.11, 10.68], [1.7, 1.56, 6.24], [3.09, 11.93, 8.4], [6.74, 10.55, 8.77], [4.14, 8.67, 6.65], [6.26, 6.44, 9.86], [2.95, 10.09, 5.18], [5.34, 1.67, 2.31], [8.34, 7.09, 5.69], [3.07, 6.53, 3.72], [9.89, 6.14, 0.58], [6.41, 8.97, 7.15], [5.65, 11.96, 12.17], [3.93, 6.17, 9.61], [3.18, 10.05, 9.83], [5.26, 2.68, 9.44], [3.38, 4.06, 0.6], [9.63, 11.01, 0.68], [2.91, 9.45, 1.27], [12.34, 6.55, 9.56], [5.9, 11.4, 3.32], [8.19, 9.43, 5.64], [1.26, 3.19, 9.83], [0.86, 7.31, 7.73], [7.27, 3.49, 12.46], [4.02, 4.28, 8.22], [11.73, 2.72, 9.37], [1.92, 3.55, 7.55], [2.88, 5.82, 11.76], [10.82, 11.38, 8.18], [4.18, 4.86, 2.62], [7.36, 2.25, 6.58], [11.63, 11.97, 1.47], [1.07, 5.54, 4.23], [6.86, 4.24, 10.31], [10.93, 2.24, 5.8], [8.59, 8.06, 12.54], [6.8, 3.83, 5.03], [9.03, 3.84, 9.64], [11.62, 8.93, 10.29], [9.67, 9.77, 11.33], [7.01, 6.75, 7.64], [9.4, 1.81, 3.81], [11.48, 1.3, 2.66], [0.67, 5.14, 11.12], [1.87, 2.24, 0.79], [3.91, 1.5, 5.54], [0.17, 2.18, 4.46], [3.2, 0.62, 2.05]]}}, "density": {"method": "It's an input.", "g_per_cm3": 2.0}, "pressure": {"method": "The static pressure at that density, in r²SCAN+rVV10 by our DFT code.", "known_error": "It was within 1.5 GPa of VASP's in 19 films. It depends on the quench, and isn't a prediction of a deposited film's stress.", "gpa": 0.0}, "thermal_conductivity": {"method": "Calculated by the harmonic theory of Allen and Feldman, in r²SCAN+rVV10 without spin, by our plane-wave PAW DFT code. That relaxed the cell's atoms again at its volume, to 0.003 eV/Å, and found its force constants by perturbation theory, at 500 eV and the k-point (¼, ¼, ¼). They were interpolated to 4×4×4 wavevectors, with the long-ranged forces of the Born charges. A mode's diffusivity sums its couplings to the others by the heat flux, and we gave that sum's delta function a Gaussian's standard deviation of 1.1 meV, which is four spacings of the lower half of the modes. The modes have Bose–Einstein statistics, and the structure is frozen at every temperature. Anharmonicity, the long free paths of sound waves, any electrons' heat and a film's interfaces are left out.", "known_error": "It failed its check, and can read far too low. For 17 films of silicon nitride, silicon and carbon at room temperature, it gave a median 0.7 of the measured value, and 0.4 to 1.0 for eight in ten. It told them apart no better than one constant does. Hydrogenated silicon came out at a third of the measured value, and a bulk diamond-like carbon at under a tenth. Three carbon films read 0.8 to 1.5 at room temperature, and 0.4 to 0.9 at 100 K.", "cautions": ["Some of these results are doubtful; see the notes after them."], "at_300_k_w_per_m_k": 0.58, "along_x_y_and_z_at_300_k_w_per_m_k": [0.463, 0.617, 0.661], "by_temperature_w_per_m_k": {"100 K": 0.36, "150 K": 0.464, "200 K": 0.523, "250 K": 0.558, "300 K": 0.58, "400 K": 0.605, "500 K": 0.618, "600 K": 0.625}, "notes_on_the_results": {"cautions": ["In this cell, halving or doubling the Gaussian changes the value at 100 K by 11%."]}}, "dielectric_response": {"method": "Perturbation theory in r²SCAN+rVV10 by our DFT code, on a shifted 2×2×2 mesh, with the ions' part from the harmonic modes at Γ. One soft mode can dominate that part in a cell.", "known_error": "These weren't checked against measurements, and defect levels in a quenched cell's gap can inflate them. In 16 cells the electronic constant was a median 7% above that of a method in VASP, and the static one 11%.", "electronic_dielectric_constant": 13.0, "static_dielectric_constant": 14.4, "mean_born_charges_e": {"B": -0.77, "H": -0.52, "Si": 0.23}}, "notes_on_the_results": {"caution": ["Some or all of this glass's cells have partly unmixed, into domains about as wide as a cell. So the values can depend on the cell's size, and needn't be a uniform glass's."]}, "run_times": ["r²SCAN+rVV10 relaxation, perturbation theory with a field and Allen–Feldman sums in our DFT code (118 atoms): 1,723 s on 16 vCPUs (AMD EPYC)."]}